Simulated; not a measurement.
{"formula": "Mn2Fe3Ge", "space_group": "I4_1/amd", "property": "plasma frequency and Fermi velocity", "method": {"name": "r²SCAN", "program": "The DFT code and BoltzTraP2 26.3.1", "known_error": "In our tests on 28 metals, its plasma frequencies missed the measured ones by 13% in the median and were mostly too high, most of all in the magnets Fe and FeSn, at 1.7 and 2.6 times the measured."}, "notes": ["BoltzTraP2 interpolated the bands from 157 irreducible k-points. The sums over the Fermi surface are at 300 K, without spin–orbit coupling. The plasma frequency is Drude's, unscreened. All electrons are taken to have one mean free path λ, which isn't calculated. Correlations that make electrons heavier are left out.", "These are the figures of the magnetic order that is given, and can change much with that order.", "The remaining notes are on the crystal's structure and ground state.", "r²SCAN puts the magnetic metals Cr, Fe and Co too low in energy beside many of their compounds, so one that has been made can seem unstable, most of all where that element is among its competing phases.", "r²SCAN can give a metal moments that are too large, or that the real one lacks, and can choose the wrong order.", "r²SCAN's large moments on Mn made several metals' volumes over 5% too large in our tests."], "caution": "The crystal's structure or ground state is in some doubt; see the notes after the results.", "structure": {"origin_choice": 2, "cell": {"a": 3.636, "c": 22.447}, "sites": [["Mn", "8e", 0, 0.25, 0.209], ["Fe", "4a", 0, 0.75, 0.125], ["Fe", "8e", 0, 0.25, 0.0432], ["Ge", "4b", 0, 0.25, 0.375]], "relaxed_in": "r²SCAN", "starting_structure": "a calculated one from the Alexandria database"}, "values": {"plasma_frequency_eV": 2.33, "rms_fermi_velocity_1e5_m_per_s": 2.24, "resistivity_times_mean_free_path_1e-16_ohm_m2": 21.8, "lowest_plasma_frequency_eV": 2.31, "highest_plasma_frequency_eV": 2.37, "resistivity_times_mean_free_path_along_best_axis_1e-16_ohm_m2": 21.2, "resistivity_times_mean_free_path_along_worst_axis_1e-16_ohm_m2": 23.0}, "ground_state": {"method": "r²SCAN", "program": "dft", "energy_above_hull_meV_per_atom": 85, "magnetic_order": "antiferromagnetic"}, "notes_on_the_results": {"notes": ["The plasma frequency is 2.31 eV in the ab plane and 2.37 along c, with a root mean square of 2.33. On their own k-mesh, these sums have 0.51 states per eV and atom at the Fermi level.", "The resistivity times λ is 21.2 × 10⁻¹⁶ Ω m² in the ab plane and 23.0 along c, with a harmonic mean of 21.8.", "The remaining notes are on the crystal's structure and ground state.", "The crystal's relaxation moved far from the starting structure."]}, "run_times": {"this_property": ["r²SCAN single point with band energies, 3 runs (12 atoms, 675 k-points, spin-polarised): from 31 s (bands at 72 k-points) to 61 s (bands at 320 k-points) on 16 vCPUs (AMD EPYC), summing to 2.2 min.", "BoltzTraP2, band interpolation and Boltzmann transport, 2 runs (12 atoms, 18 bands): 5 s (72 irreducible k-points) and 5 s (157 irreducible k-points) on 4 vCPUs (AMD EPYC).", "Together these used 36 vCPU-minutes."]}}